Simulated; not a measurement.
{"formula": "Sr(SH)2", "space_group": "P-3m1", "property": "effective masses", "method": {"name": "r²SCAN+rVV10 without spin–orbit coupling or phonons, as the bare bands' conductivity masses, averaged over each edge's carriers at 300 K", "program": "The DFT code and BoltzTraP2 26.3.1", "known_error": "In our tests against HSE06 with spin–orbit coupling, r²SCAN's mean masses were 8% off for the electrons of 12 semiconductors and 13% off for the holes of nine, which were mostly too light."}, "notes": ["A carrier's mass is the harmonic mean over directions.", "The distance to the next band is the least at one k-point, among the states within 0.1 eV of the edge.", "Spin–orbit coupling splits a degenerate valence top, and can make the holes' density-of-states mass lighter.", "The remaining notes are on the crystal's structure and ground state.", "The gap in r²SCAN+rVV10 is typically 20 to 30% too narrow, by our tests."], "structure": {"cell": {"a": 4.621, "c": 5.838}, "sites": [["Sr", "1a", 0, 0, 0], ["H", "2d", "1/3", "2/3", 0.4661], ["S", "2d", "1/3", "2/3", 0.236]], "relaxed_in": "r²SCAN+rVV10", "starting_structure": "a calculated one, made by putting other elements into a structure from the Materials Project or the Crystallography Open Database and relaxing it with the learned potential PET-OMat"}, "values": {"electron_mass_mₑ": 0.62, "electron_masses_by_direction_mₑ": {"in the ab plane": 0.61, "along c": 0.66}, "electron_density_of_states_mass_mₑ": 1.5, "effective_density_of_conduction_states_at_300_K_per_cm3": 4.5e+19, "conduction_bottom_at": "M", "distance_to_the_next_conduction_band_eV": 1.69, "hole_mass_mₑ": 1.3, "hole_masses_by_direction_mₑ": {"in the ab plane": 1.1, "along c": 2.4}, "hole_density_of_states_mass_mₑ": 2.9, "effective_density_of_valence_states_at_300_K_per_cm3": 1.2e+20, "valence_top_at": "Γ", "distance_to_the_next_valence_band_eV": 0.0}, "ground_state": {"method": "r²SCAN+rVV10", "program": "dft", "energy_above_hull_meV_per_atom": 41, "magnetic_order": "none"}, "notes_on_the_results": {"notes": ["Two bands meet at the valence top, to within 5 meV."]}, "run_times": {"this_property": ["r²SCAN+rVV10 single point with band energies, 3 runs (5 atoms, 100 k-points): from 7 s (bands at 60 k-points) to 15 s (bands at 250 k-points) on 4 vCPUs (Intel Xeon), summing to 33 s.", "r²SCAN+rVV10 single point with band energies, 2 runs (5 atoms, 100 k-points, bands at 320 k-points): 4 to 7 s each on 16 vCPUs (Intel Xeon).", "BoltzTraP2, band interpolation and Boltzmann transport (5 atoms, 3 bands, 551 irreducible k-points): 8 s on 4 vCPUs (AMD EPYC).", "Together these used 5.7 vCPU-minutes."]}}